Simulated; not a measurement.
{"formula": "Na3ScMo2O6", "space_group": "C2/m", "property": "relaxed structure and formation energy", "method": {"name": "r²SCAN+U (U = 2.7 eV on Mo)", "program": "our DFT code", "known_error": "On oxides and halides with a U in our tests, it missed measured formation enthalpies by 0.03 eV per atom and volumes by 1% on average. Its competing phases and elements may have used any of our builds. Put on one zero, their energies agreed within 0.13 meV per atom in nine of ten, but about one magnetic run in fifty ended in another state."}, "notes": ["The hull is built from a list of measured and predicted phases of these elements, in the same method. Most of those were relaxed by a learned potential and then loosely by DFT, which in a few left the potential's cell as it was.", "The energies of the metals with a U, and of O₂, F₂ and Cl₂, each have a shift that is fitted to measured formation enthalpies.", "A label such as Na1 counts that element's sites, in the structure's order.", "The formation energy is relative to bcc Na, hcp Sc (ferromagnetic in r²SCAN, unlike the real metal; the moments lower that metal by about 40 meV per Sc atom), Mo's fitted energy and O₂'s fitted energy.", "Our list of phases has no other structure of this formula, so none was compared.", "In r²SCAN+U, our DFT code puts Mo₂O₃, of which our lists have no measured sample, 0.2 eV per Mo below a mixture of Mo and MoO₂, with the metal at its fitted energy. VASP, whose U acts on other orbitals, puts it 0.1 eV above. So the energy of a reaction in which trivalent Mo changes its valence is unsure by a few tenths of an eV per Mo, which can bear on the energy above the hull.", "The gap in r²SCAN+U may be too narrow, but a U on Mo or W can also open a gap in a crystal that is really a metal.", "r²SCAN+U can choose the wrong magnetic order, or give one to a crystal that really has none."], "caution": "Some of these results are doubtful; see the notes after them.", "structure": {"cell": {"a": 5.464, "b": 9.464, "c": 5.705, "beta": 108.61}, "sites": [["Na", "2a", 0, 0, 0], ["Na", "4g", 0, 0.3319, 0], ["Sc", "2d", 0, 0.5, 0.5], ["Mo", "4h", 0, 0.1666, 0.5], ["O", "4i", 0.242, 0, 0.7109], ["O", "8j", 0.2345, 0.3358, 0.7111]], "relaxed_in": "r²SCAN+U (U = 2.7 eV on Mo)", "before_relaxation": {"source": "a calculated one from the Alexandria database", "space_group": "C2/m", "cell": {"a": 5.597, "b": 9.698, "c": 5.774, "beta": 108.83}, "sites": [["Na", "2a", 0, 0, 0], ["Na", "4g", 0, 0.3322, 0], ["Sc", "2d", 0, 0.5, 0.5], ["Mo", "4h", 0, 0.1666, 0.5], ["O", "4i", 0.2403, 0, 0.7074], ["O", "8j", 0.2334, 0.3357, 0.7076]]}}, "values": {"formation_energy_eV_per_atom": -2.39, "energy_above_hull_meV_per_atom": 0, "band_gap_eV": 3.81, "gap_is_direct": false, "least_direct_gap_eV": 3.88, "density_g_per_cm3": 4.77, "volume_Å3_per_atom": 11.65, "magnetic_order": "antiferromagnetic", "kind_of_order_is_decided_in_this_method": true, "net_moment_μB_per_formula_unit": 0.0, "dimensions_of_bonding": 3, "is_polar": false, "nearest_neighbours_Å": {"Sc–O": 2.13, "Mo–O": 2.16, "Na–O": 2.39}, "neighbours": {"Na1": "6 O (4 at 2.39 and 2 at 2.42 Å) [NaO₆ octahedron, angles 81 to 99°]", "Na2": "6 O (2 at 2.39, 2 at 2.40 and 2 at 2.41 Å) [NaO₆ octahedron, angles 81 to 98°]", "Sc": "6 O at 2.13 Å [ScO₆ octahedron, angles 86 to 94°]", "Mo": "6 O at 2.16 Å [MoO₆ octahedron, angles 84 to 95°]", "O1": "1 Sc at 2.13 Å, 2 Mo at 2.16 Å and 3 Na (2 at 2.40 and 1 at 2.42 Å)", "O2": "1 Sc at 2.13 Å, 2 Mo at 2.16 Å and 3 Na (2 at 2.39 and 1 at 2.41 Å)"}, "shortest_distances_of_other_pairs_Å": {"Na–Na": 3.14, "Mo–Mo": 3.15, "Sc–Mo": 3.15, "Na–Mo": 3.25, "Na–Sc": 3.26}, "lowest_mixture_of_other_formulas": [{"formula": "NaMoO2", "space_group": "R-3m", "share_of_atoms": 0.667, "formation_energy_eV_per_atom": -1.982, "structure_is_from": "the Materials Project"}, {"formula": "NaScO2", "space_group": "R-3m", "share_of_atoms": 0.333, "formation_energy_eV_per_atom": -3.188, "structure_is_from": "the Materials Project"}], "energy_above_that_mixture_meV_per_atom": -5}, "notes_on_the_results": {"notes": ["DFT reaches this structure both by itself and after a learned potential has taken the relaxation's first steps. No distortion of lower symmetry was looked for, except any that an order of spins or orbitals brings, so the crystal may be unstable against one.", "Through its 6 O, each Na shares edges with 6 Na, 2 Sc and 4 Mo, and corners with 2 Sc and 4 Mo. Through its 6 O, Sc shares edges with 6 Na and 6 Mo, and corners with 6 Na. Through its 6 O, Mo shares edges with 6 Na, 3 Sc and 3 Mo, and corners with 6 Na.", "Occupations of the d shells' natural orbitals, out of 1 for each spin, with U = 2.7 eV on Mo: Mo, majority 0.98 × 3, 0.30 × 2 and minority 0.26 × 2, 0.12 × 3.", "The band gap is indirect, from the zone-boundary point k = (0, 1, 0) to the zone-boundary point k = (0, 1, 0.5). The least direct gap lies at the zone-boundary point k = (0, 1, 0). Here k is in the reciprocal axes of the conventional cell.", "A U works against bonds between atoms of Mo or W, and favours moments in their place. In our tests the U stretched the Mo–Mo pairs of four halides 0.6 to 0.7 Å beyond their measured lengths, which r²SCAN alone missed by 0.2 to 0.3. It stretched two other crystals' by 0.2, and left several as they were. In this crystal, atoms of Mo or W have moments, and their polyhedra share edges or faces. Not all such neighbours really bond. But if these do, their moments, their couplings and the gap may be false, and a form with shorter bonds may be more stable. An oxide may also seem much more stable than it is: of 36 with such moments, the U lowered the energy above the hull in 28, and by over 100 meV per atom in 11."]}, "run_times": {"relaxation_and_ground_state": ["The learned potential PET-MAD, first guess at the structure, which DFT may not use (12 atoms): 10 s on 4 vCPUs (Intel Xeon).", "Our DFT code, r²SCAN+U single point, 36 runs: from 6 s (12 atoms, 45 k-points, light settings) to 2.3 min (24 atoms, 24 k-points, spin-polarised, light settings) on 4 vCPUs, summing to 19 min.", "Our DFT code, r²SCAN+U single point, 18 runs (spin-polarised): from 4 s to 39 s (both of those: 24 atoms, 24 k-points, light settings) on 16 vCPUs, summing to 5.0 min.", "Our DFT code, r²SCAN+U search for the lowest filling of the orbitals, 2 runs (12 atoms, 3×3×3 k-mesh, spin-polarised, light settings): 76 s to 4.4 min each on 4 vCPUs (Intel Xeon).", "Our DFT code, r²SCAN+U single point (12 atoms, 84 k-points, spin-polarised): 37 s on 4 vCPUs (Intel Xeon).", "Our DFT code, r²SCAN+U single point, 2 runs (24 atoms, spin-polarised, light settings): 13 s (80 k-points) and 37 s (81 k-points) on 16 vCPUs (Intel Xeon).", "Our DFT code, r²SCAN+U relaxation, 13 runs (spin-polarised): from 5 s (12 atoms, 4×4×4 k-mesh, 4 steps) to 83 s (24 atoms, 32 k-points, 12 steps) on 16 vCPUs (Intel Xeon), summing to 5.6 min.", "Our DFT code, r²SCAN+U relaxation (12 atoms, 36 k-points, spin-polarised, 5 steps): 31 s on 4 vCPUs (Intel Xeon).", "Our DFT code, r²SCAN+U single point with band energies, 2 runs (12 atoms, 256 k-points, spin-polarised): 19 s (bands at 20 k-points) and 50 s (bands at 150 k-points) on 16 vCPUs (Intel Xeon).", "Together these used 5.1 vCPU-hours."]}}